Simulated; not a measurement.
{"material": "amorphous Si₀.₆Ca₀.₄O₁.₆ on GaP", "family": "amorphous insulators on silicon, germanium and other cubic channels", "design": {"channel": "GaP", "host": "Si", "guest": "Ca", "share": 0.4, "nitrogen": 0}, "what": "one cell of amorphous Si₀.₆Ca₀.₄O₁.₆", "formula": "Ca18O72Si27", "method": "Quenched from the melt with the learned potential PET-MAD, which also gave the vibrations, and relaxed with its cell in r²SCAN (our DFT code). The gap with vibrations is from one snapshot, so its difference from the gap at rest is noisy. A gap is at Γ. It passes over one filled level for every 20 anions, and up to as many empty ones that are spread over fewer than ten atoms. The optical permittivity is from r²SCAN in VASP.", "check_against_measurements": {"summary": "This method failed its check, against internal photoemission from one group on 12 channels and photoemission from seven groups on silicon. Between channels, a change in the insulator's conduction edge over the channel's valence edge was 0.68 eV off (root mean square), where 0.5 was allowed and predicting no change gives 0.70. A change of insulator was 0.69 eV off for electrons, against 0.64, and 0.87 for holes, against 0.92. Without silica, both were about twice as far off as predicting no change. Against internal photoemission, the conduction edges of insulators other than silica lay 0.5 eV too low on silicon, on average, and 0.5 eV too high on germanium. Barriers for holes were 0.7 eV too high on average, and Al₂O₃'s and HfO₂'s on silicon 0.9 to 2.3 eV too high. Nine of the alloy channels weren't compared, SiGe among them. The channel's gap, which the barrier for electrons subtracts, is unchecked, as are the density, the permittivity and the bonds.", "properties": {}}, "caveats": ["By our own rule, a cell is partly crystallised if its cations' strongest Bragg peak is over half a perfect crystal's. Glassy ones have 0.15 to 0.4 of it, and some lie between.", "The hybrid's gaps of these glasses can miss those of real films by about 2 eV either way. Silica's is 9.9 eV against a measured 8.9 (Afanas'ev and Stesmans, 2000)."], "quench_ps": 14.4, "partly_crystallised": false, "density_g_cm3": 2.563, "optical_permittivity_zz": 2.446, "gap_ev": {"r2scan": 4.835, "hse06": 5.913, "dielectric_dependent_pbe0": 8.206, "dielectric_dependent_pbe0_with_vibrations": 7.79}, "cations": {"Ca": {"anions_around": 5.833, "median_bond_angstrom": 2.382}, "Si": {"anions_around": 4.0, "median_bond_angstrom": 1.626}}, "largest_force_left_ev_angstrom": 0.039, "structure_from_learned_potential": {"lattice_angstrom": [[11.919, 0.0, 0.0], [0.0, 11.919, 0.0], [0.0, 0.0, 11.919]], "sites_fractional": [["O", 0.2842, 0.9917, 0.6162], ["O", 0.8139, 0.2436, 0.687], ["O", 0.3409, 0.7194, 0.9641], ["O", 0.3187, 0.3053, 0.8419], ["Si", 0.1166, 0.3276, 0.587], ["Si", 0.047, 0.6532, 0.4846], ["Ca", 0.9043, 0.6388, 0.2621], ["Si", 0.5374, 0.5496, 0.3805], ["O", 0.2434, 0.3516, 0.5346], ["O", 0.9822, 0.9802, 0.5784], ["O", 0.1086, 0.1924, 0.5985], ["Si", 0.5106, 0.1316, 0.0319], ["Si", 0.2336, 0.9408, 0.7351], ["O", 0.7182, 0.8671, 0.86], ["Ca", 0.2873, 0.1884, 0.6987], ["Si", 0.6951, 0.2661, 0.9583], ["Ca", 0.9221, 0.3849, 0.7881], ["O", 0.0162, 0.3707, 0.5047], ["O", 0.1216, 0.8643, 0.711], ["Ca", 0.2782, 0.0349, 0.9933], ["O", 0.1384, 0.5815, 0.5516], ["Ca", 0.7695, 0.3502, 0.2279], ["O", 0.9843, 0.8112, 0.1637], ["Ca", 0.1042, 0.0812, 0.438], ["O", 0.8914, 0.0167, 0.862], ["O", 0.0493, 0.0353, 0.2571], ["Ca", 0.1518, 0.8416, 0.2658], ["Si", 0.6171, 0.6324, 0.1759], ["O", 0.1725, 0.1583, 0.0982], ["O", 0.6038, 0.4322, 0.3991], ["O", 0.1114, 0.3788, 0.711], ["O", 0.9676, 0.6253, 0.0618], ["O", 0.6861, 0.3496, 0.0598], ["Ca", 0.1886, 0.5571, 0.7339], ["O", 0.4023, 0.2162, 0.0227], ["O", 0.1566, 0.4097, 0.2631], ["O", 0.599, 0.1721, 0.9376], ["O", 0.8093, 0.1949, 0.9656], ["O", 0.3978, 0.9585, 0.4207], ["Si", 0.2985, 0.9066, 0.5015], ["Si", 0.646, 0.7619, 0.7959], ["Si", 0.3845, 0.3418, 0.9558], ["O", 0.1229, 0.7592, 0.9853], ["Si", 0.5314, 0.9708, 0.4297], ["O", 0.5546, 0.042, 0.5444], ["O", 0.9003, 0.8386, 0.7339], ["O", 0.4291, 0.5728, 0.4524], ["O", 0.2549, 0.8863, 0.1011], ["Si", 0.3263, 0.2779, 0.4457], ["O", 0.5858, 0.0344, 0.3268], ["Si", 0.0554, 0.1305, 0.1605], ["Ca", 0.6726, 0.5138, 0.9532], ["Si", 0.6672, 0.7681, 0.3606], ["O", 0.4676, 0.0066, 0.0125], ["O", 0.3287, 0.7873, 0.5478], ["O", 0.2126, 0.0506, 0.8103], ["O", 0.9298, 0.4487, 0.257], ["O", 0.9679, 0.0795, 0.0628], ["Si", 0.9823, 0.5097, 0.9885], ["Ca", 0.476, 0.6979, 0.5855], ["O", 0.8629, 0.4724, 0.9419], ["Si", 0.5473, 0.1753, 0.5602], ["O", 0.9903, 0.75, 0.5678], ["Si", 0.6905, 0.2911, 0.7099], ["O", 0.5611, 0.1557, 0.1554], ["O", 0.7645, 0.1537, 0.2546], ["O", 0.4851, 0.4295, 0.9523], ["O", 0.6966, 0.9747, 0.1437], ["Si", 0.3865, 0.7482, 0.8371], ["O", 0.6117, 0.7597, 0.2331], ["O", 0.693, 0.3397, 0.8382], ["O", 0.8778, 0.4898, 0.642], ["Si", 0.9086, 0.4537, 0.5165], ["Ca", 0.8686, 0.9534, 0.2269], ["O", 0.7137, 0.6491, 0.8227], ["O", 0.5699, 0.6525, 0.052], ["Ca", 0.3919, 0.557, 0.0762], ["O", 0.4188, 0.2227, 0.5404], ["O", 0.5209, 0.7796, 0.8539], ["O", 0.8048, 0.3881, 0.4531], ["O", 0.5162, 0.5614, 0.2444], ["O", 0.0708, 0.51, 0.8852], ["Si", 0.0039, 0.8651, 0.6406], ["Ca", 0.9578, 0.1242, 0.6944], ["Si", 0.2433, 0.7606, 0.0557], ["Ca", 0.5826, 0.8599, 0.0454], ["Ca", 0.8065, 0.6663, 0.6462], ["Ca", 0.2494, 0.5249, 0.3893], ["O", 0.9106, 0.8156, 0.9557], ["O", 0.6588, 0.3965, 0.6231], ["O", 0.256, 0.1821, 0.3844], ["Si", 0.9217, 0.1269, 0.944], ["Ca", 0.1464, 0.3262, 0.9312], ["O", 0.1849, 0.9171, 0.4318], ["O", 0.7339, 0.5705, 0.1881], ["Si", 0.8542, 0.8844, 0.8553], ["O", 0.3235, 0.865, 0.8041], ["O", 0.9298, 0.5769, 0.4578], ["O", 0.3651, 0.6484, 0.752], ["O", 0.2526, 0.6721, 0.1559], ["O", 0.0071, 0.2486, 0.2121], ["Ca", 0.2881, 0.28, 0.2044], ["Si", 0.676, 0.3659, 0.4911], ["O", 0.0377, 0.4122, 0.0712], ["O", 0.6408, 0.7689, 0.6623], ["O", 0.0024, 0.2059, 0.8703], ["Si", 0.0368, 0.3851, 0.209], ["O", 0.5859, 0.2037, 0.6882], ["O", 0.2912, 0.3951, 0.0423], ["Si", 0.9991, 0.7572, 0.0417], ["Si", 0.6579, 0.0818, 0.2194], ["O", 0.0853, 0.6882, 0.362], ["O", 0.7967, 0.7958, 0.3482], ["O", 0.3735, 0.365, 0.357], ["O", 0.6365, 0.2364, 0.4769], ["O", 0.636, 0.6438, 0.4176], ["O", 0.5888, 0.848, 0.4395]]}, "structure_after_r2scan": {"lattice_angstrom": [[11.808, -0.195, -0.11], [-0.195, 12.09, -0.038], [-0.11, -0.038, 11.946]], "sites_fractional": [["O", 0.2833, 0.9916, 0.6165], ["O", 0.8153, 0.2453, 0.68], ["O", 0.3391, 0.7254, 0.9606], ["O", 0.3263, 0.2829, 0.8654], ["Si", 0.1175, 0.3247, 0.5915], ["Si", 0.0472, 0.6513, 0.4831], ["Ca", 0.9022, 0.6358, 0.2577], ["Si", 0.5369, 0.556, 0.3786], ["O", 0.2436, 0.3509, 0.5375], ["O", 0.982, 0.9728, 0.582], ["O", 0.1067, 0.1914, 0.6021], ["Si", 0.5169, 0.1438, 0.0464], ["Si", 0.2359, 0.9387, 0.7354], ["O", 0.7208, 0.8685, 0.8524], ["Ca", 0.2908, 0.1856, 0.708], ["Si", 0.6986, 0.2657, 0.952], ["Ca", 0.9253, 0.3826, 0.7846], ["O", 0.0164, 0.3687, 0.5093], ["O", 0.1237, 0.8587, 0.7111], ["Ca", 0.2759, 0.0468, 0.0006], ["O", 0.1381, 0.5806, 0.5503], ["Ca", 0.7883, 0.3031, 0.2266], ["O", 0.993, 0.8109, 0.1639], ["Ca", 0.0989, 0.0759, 0.4397], ["O", 0.9003, 0.0111, 0.8532], ["O", 0.0423, 0.0487, 0.2569], ["Ca", 0.1643, 0.8297, 0.2667], ["Si", 0.611, 0.6446, 0.1721], ["O", 0.1644, 0.1676, 0.0982], ["O", 0.5988, 0.4426, 0.4076], ["O", 0.1183, 0.3774, 0.7153], ["O", 0.9736, 0.6288, 0.0578], ["O", 0.7163, 0.3452, 0.0561], ["Ca", 0.1857, 0.5636, 0.7315], ["O", 0.411, 0.2276, 0.0617], ["O", 0.1489, 0.4075, 0.2635], ["O", 0.5813, 0.1926, 0.9383], ["O", 0.7937, 0.172, 0.9484], ["O", 0.3943, 0.9488, 0.4205], ["Si", 0.293, 0.905, 0.5038], ["Si", 0.6453, 0.7594, 0.7996], ["Si", 0.3907, 0.3383, 0.9751], ["O", 0.123, 0.7696, 0.9797], ["Si", 0.5291, 0.9683, 0.4244], ["O", 0.5558, 0.0468, 0.5334], ["O", 0.9031, 0.8273, 0.7348], ["O", 0.4253, 0.5806, 0.4441], ["O", 0.2634, 0.892, 0.0989], ["Si", 0.3221, 0.2768, 0.4493], ["O", 0.5694, 0.0259, 0.3119], ["Si", 0.0454, 0.1366, 0.1569], ["Ca", 0.6839, 0.5181, 0.971], ["Si", 0.6682, 0.773, 0.3613], ["O", 0.4667, 0.0215, 0.0271], ["O", 0.3189, 0.788, 0.5517], ["O", 0.2166, 0.0453, 0.8129], ["O", 0.9206, 0.447, 0.2477], ["O", 0.9601, 0.08, 0.0578], ["Si", 0.989, 0.5168, 0.9824], ["Ca", 0.4686, 0.7003, 0.5838], ["O", 0.8697, 0.481, 0.9279], ["Si", 0.5442, 0.1766, 0.5541], ["O", 0.9901, 0.7448, 0.5656], ["Si", 0.693, 0.291, 0.7058], ["O", 0.6006, 0.1619, 0.1548], ["O", 0.7811, 0.1167, 0.2758], ["O", 0.4913, 0.4286, 0.968], ["O", 0.6967, 0.9621, 0.1422], ["Si", 0.3867, 0.7513, 0.835], ["O", 0.6019, 0.7651, 0.2378], ["O", 0.7001, 0.3383, 0.8339], ["O", 0.8832, 0.4895, 0.641], ["Si", 0.9106, 0.4516, 0.5159], ["Ca", 0.8729, 0.9439, 0.2284], ["O", 0.7114, 0.6508, 0.834], ["O", 0.5542, 0.663, 0.0517], ["Ca", 0.3849, 0.5632, 0.0735], ["O", 0.4139, 0.2196, 0.5418], ["O", 0.5218, 0.7836, 0.8559], ["O", 0.8037, 0.3847, 0.452], ["O", 0.5197, 0.562, 0.2417], ["O", 0.0826, 0.5172, 0.885], ["Si", 0.0039, 0.8582, 0.6406], ["Ca", 0.9511, 0.1201, 0.6888], ["Si", 0.2447, 0.769, 0.0507], ["Ca", 0.5632, 0.863, 0.0487], ["Ca", 0.8021, 0.6555, 0.6591], ["Ca", 0.2447, 0.5169, 0.3956], ["O", 0.9087, 0.8173, 0.9582], ["O", 0.6608, 0.3957, 0.6223], ["O", 0.2477, 0.1831, 0.3859], ["Si", 0.9166, 0.1226, 0.9366], ["Ca", 0.1484, 0.33, 0.9311], ["O", 0.1789, 0.9158, 0.4314], ["O", 0.7335, 0.5966, 0.166], ["Si", 0.8578, 0.8805, 0.8522], ["O", 0.3303, 0.8665, 0.7987], ["O", 0.9315, 0.5701, 0.4525], ["O", 0.3638, 0.6504, 0.7514], ["O", 0.2502, 0.6815, 0.1504], ["O", 0.9889, 0.2543, 0.1955], ["Ca", 0.2826, 0.2841, 0.21], ["Si", 0.6726, 0.3698, 0.4892], ["O", 0.0393, 0.4203, 0.0662], ["O", 0.6374, 0.7555, 0.6656], ["O", 0.9968, 0.208, 0.8691], ["Si", 0.0293, 0.3892, 0.201], ["O", 0.5864, 0.2029, 0.6824], ["O", 0.2912, 0.3962, 0.0478], ["Si", 0.0012, 0.7608, 0.0403], ["Si", 0.6664, 0.0642, 0.2224], ["O", 0.0872, 0.6852, 0.3613], ["O", 0.7992, 0.7983, 0.3447], ["O", 0.3713, 0.3644, 0.3631], ["O", 0.6277, 0.2427, 0.4687], ["O", 0.6373, 0.6503, 0.417], ["O", 0.5957, 0.8543, 0.4412]]}, "run_times": ["r²SCAN and HSE06 on the channel's crystal in our DFT code (8 atoms): 15 s on 16 vCPUs (AMD EPYC).", "melt, quench and vibrations of the glass with PET-MAD, 6 runs (117 atoms): 1,856 to 2,880 s each on 4 vCPUs (AMD EPYC).", "r²SCAN relaxation of the glass in our DFT code, 6 runs (117 atoms): 149 to 402 s each on 16 vCPUs (AMD EPYC).", "levels of the glass in our DFT code, once with HSE06 and twice with dielectric-dependent PBE0, 6 runs (117 atoms): 276 to 575 s each on 16 vCPUs (AMD EPYC).", "melt and quench of the insulator on the channel with PET-MAD, 10 runs (230 atoms): 533 to 1,181 s each on 16 vCPUs (AMD EPYC, Intel Xeon).", "r²SCAN relaxation of the stack in our DFT code, 10 runs (230 atoms): 179 to 466 s each on 16 vCPUs (Intel Xeon)."]}